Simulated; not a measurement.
{"formula": "Pt4Ga3Al", "space_group": "R3", "property": "orbital make-up of the electronic states", "method": {"name": "r²SCAN, with Löwdin's projections of the states", "program": "our DFT code", "known_error": "In our tests on 61 crystals, our DFT code and VASP agreed within 0.05 eV on a centre and 1 point on a share nine times in ten, but another choice of orbitals often changes a share by 10 to 60% of itself, and typically moves a centre by 0.1 eV, or by 0.3 for an early metal's d and 0.7 for a metal's p."}, "notes": ["Our DFT code projects the states on free atoms' orbitals, made orthogonal by Löwdin's method, and our own script averages over energy, so counts and shares are approximate.", "A shell's centre is the mean energy of the middle 80% of its filled states, over all its element's atoms, and its marks are the means around their 10% and 90% points. Its count includes its share of the bonds, so a formally empty shell has one too.", "Energies are from the Fermi level, and states are counted down to −12 eV, or −17 for Ga 4s, Ga 4p and Al 3p. A shell may have gaps between its marks, so its centre is a mean and needn't be a level. Weight in a distant band can pull a mark far out, and the centre too.", "Densities of states are of both spins, and are converged to about 5%, except beside narrow peaks and in dips. Those at the Fermi level are averaged over about 0.1 eV, so beside a steep edge they take in its tail.", "The rest of the states lies in shells that aren't named, such as most elements' outer s, or in no orbital, as between the atoms. Most metals' empty p shells aren't projected on, so their neighbours' counts and shares take in part of that weight.", "These states are calculated without spin–orbit coupling, which would split Pt 5d."], "values": {"filled_shells": {"Pt 5d": {"electrons_per_atom": 9.0, "centre_eV": -3.81, "lower_mark_eV": -6.1, "upper_mark_eV": -1.7}, "Ga 4s": {"electrons_per_atom": 1.1, "centre_eV": -7.53, "lower_mark_eV": -10.5, "upper_mark_eV": -1.9}, "Ga 4p": {"electrons_per_atom": 2.2, "centre_eV": -4.66, "lower_mark_eV": -8.9, "upper_mark_eV": -0.8}, "Al 3p": {"electrons_per_atom": 2.1, "centre_eV": -4.75, "lower_mark_eV": -9.2, "upper_mark_eV": -0.8}}, "states_at_the_fermi_level_per_eV_per_atom": 0.2, "mean_states_per_eV_per_atom_in_ranges_from_the_fermi_level": {"−1.5 to 0 eV": 0.39, "−0.3 to 0 eV": 0.35, "0 to 0.3 eV": 0.11, "0 to 1.5 eV": 0.19}, "shares_at_the_fermi_level_percent": {"Pt 5d": 39, "Ga 4p": 31, "Al 3p": 10, "Ga 4s": 7, "the rest": 12}, "states_at_the_fermi_level_per_eV_per_atom_of_its_element": {"Pt 5d": 0.16, "Ga 4s": 0.038, "Ga 4p": 0.17, "Al 3p": 0.16}}, "structure": {"cell": {"a": 6.944, "c": 8.495}, "sites": [["Pt", "3a", 0, 0, 0], ["Pt", "9b", 0.0354, 0.7676, 0.4661], ["Ga", "9b", 0.1023, 0.3934, 0.902], ["Al", "3a", 0, 0, 0.6933]], "relaxed_in": "r²SCAN", "starting_structure": "a calculated one from the Open Quantum Materials Database"}, "ground_state": {"method": "r²SCAN", "program": "our DFT code", "energy_above_hull_meV_per_atom": 27, "magnetic_order": "none"}, "notes_on_the_results": {"notes": ["Within 1.5 eV of the Fermi level the density of states, per eV and atom and averaged over about 0.1 eV, is highest (0.46) at the lower end of that range. Within 1.5 eV of the Fermi level it is lowest (0.079) at +0.30 eV."]}, "run_times": {"this_property": ["Our DFT code, r²SCAN single point with density of states (8 atoms, 7×7×7 k-mesh, 14×14×14 k-mesh for the density of states): 43 s on 16 vCPUs (AMD EPYC)."]}}